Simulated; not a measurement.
{"formula": "YAg", "space_group": "Pm-3m", "property": "relaxed structure and ground state", "method": {"name": "revPBE+D3", "program": "dft", "in_general": "The crystal is relaxed with density functional theory in a plane-wave PAW code, using revPBE+D3, with spin. That is revPBE, a GGA functional, with the D3(BJ) correction for dispersion forces. DFT starts from a learned potential's guess (PET-MAD or PET-OMat) where that lies near the starting structure, and from the starting structure too where the guess goes far. A few collinear magnetic orders are tried wherever a moment survives, and the relaxation keeps the starting symmetry unless such an order lowers it. All this is at 0 K, for perfectly ordered crystals, without zero-point energy, spin–orbit coupling or a Hubbard U."}, "structure": {"cell": {"a": 3.576}, "sites": [["Y", "1a", 0, 0, 0], ["Ag", "1b", 0.5, 0.5, 0.5]], "relaxed_in": "revPBE+D3", "starting_structure": "a measured one from the Crystallography Open Database", "before_relaxation": {"space_group": "Pm-3m", "cell": {"a": 3.61}, "sites": [["Y", "1a", 0, 0, 0], ["Ag", "1b", 0.5, 0.5, 0.5]]}}, "values": {"volume_Å3_per_atom": 22.86, "density_g_per_cm3": 7.15, "formation_energy_eV_per_atom": -0.302, "band_gap_eV": 0.0, "magnetic_order": "none"}, "measured": ["Measured at an unlisted temperature: a = 3.610 Å (IMD special report series 10, 303, 1964; COD 1509564). The relaxed volume is 2.8% smaller."], "notes_on_the_results": {"notes": ["Relaxed YAg: space group Pm-3m, 2 atoms in the primitive cell, 22.86 Å³ per atom, 7.15 g/cm³", "Neighbours: Y has 8 Ag at 3.10 Å and 6 Y at 3.58 Å. Ag has 8 Y at 3.10 Å and 6 Ag at 3.58 Å.", "Formation energy: −0.302 eV per atom, from hcp Y (space group P6_3/mmc) and fcc Ag (space group Fm-3m).", "Magnetism: no moments. No lower state came from starting with parallel or opposed spins.", "Band gap (revPBE+D3): none, so it is a metal. The density of states at the Fermi level, averaged over about 0.1 eV, is 0.58 per eV per atom."]}, "run_times": {"this_calculation": ["revPBE+D3 single point, 10 runs: from 1 s (2 atoms, 256 k-points, spin-polarised) to 10 s (4 atoms, 864 k-points, spin-polarised, light settings) on 4 vCPUs, summing to 27 s.", "revPBE+D3 relaxation, 2 runs (2 atoms): 4 s (2,048 k-points, 5 steps) and 5 s (4,394 k-points, 4 steps) on 4 vCPUs (AMD EPYC).", "revPBE+D3 single point with band energies (2 atoms, 11×11×11 k-mesh, bands at 176 k-points): 2 s on 4 vCPUs (AMD EPYC).", "s-dftd3, D3 dispersion energies at several volumes (2 atoms): 1 s on 4 vCPUs (AMD EPYC).", "Together these used 2.6 vCPU-minutes."]}}